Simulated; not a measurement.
{"formula": "Bi2CuSbSe5", "space_group": "Cmc2_1", "property": "band gap", "method": {"name": "HSE06, without phonons or spin–orbit coupling, but for the values that name the coupling", "program": "dft", "known_error": "In our tests on 56 compounds of Tl, Pb or Bi, HSE06 without spin–orbit coupling missed the measured gap by 0.5 eV on average, and was usually too wide."}, "notes": ["The change that spin–orbit coupling makes to the gap is from HSE06 made self-consistent with it.", "The gap with the coupling is the one to compare with measurement.", "In our tests on 16 gaps under 4 eV, HSE06 with the coupling was 0.2 eV narrower than measured on average, and it can be 1 eV narrower in an ionic crystal.", "The remaining notes are on the crystal's structure and ground state.", "The ground state's band edges weren't searched for again with spin–orbit coupling, so its gap with that may be too wide. The ground state's two gaps alone don't show whether spin–orbit coupling has inverted the bands."], "caution": "Some of these results are doubtful; see the notes after them.", "structure": {"cell": {"a": 4.045, "b": 17.986, "c": 12.804}, "sites": [["Bi", "4a", 0, 0.0877, 0], ["Bi", "4a", 0, 0.1144, 0.3955], ["Cu", "4a", 0, 0.4275, 0.2007], ["Sb", "4a", 0, 0.2262, 0.6425], ["Se", "4a", 0, 0.049, 0.5994], ["Se", "4a", 0, 0.2871, 0.9619], ["Se", "4a", 0, 0.3008, 0.2754], ["Se", "4a", 0, 0.3734, 0.658], ["Se", "4a", 0, 0.4882, 0.3681]], "relaxed_in": "r²SCAN+rVV10", "starting_structure": "a calculated one from the Alexandria database"}, "values": {"band_gap_eV": 0.66, "gap_type": "direct", "valence_top_at": "Γ", "conduction_bottom_at": "Γ", "least_direct_gap_eV": 0.66, "band_gap_with_spin_orbit_eV": 0.22, "least_direct_gap_with_spin_orbit_eV": 0.22}, "ground_state": {"method": "r²SCAN+rVV10", "program": "dft", "energy_above_hull_meV_per_atom": 47, "band_gap_eV": 0.43, "band_gap_with_spin_orbit_eV": 0.13, "magnetic_order": "none"}, "notes_on_the_results": {"notes": ["In so narrow a gap the coupling may have inverted the bands, which this calculation doesn't check."]}, "run_times": {"this_property": ["HSE06 single point with band energies (18 atoms, 60 k-points, bands at 6 k-points): 73 s on 32 vCPUs (AMD EPYC).", "HSE06 single point with band energies, 2 runs (18 atoms, bands at 6 k-points): 44 s (10 k-points) and 70 s (20 k-points) on 16 vCPUs (AMD EPYC).", "HSE06 single point (18 atoms, 60 k-points): 50 s on 32 vCPUs (AMD EPYC).", "HSE06 single point, 2 runs (18 atoms): 21 s (10 k-points) and 40 s (20 k-points) on 16 vCPUs.", "HSE06+SOC single point (18 atoms, 20 k-points): 3.8 min on 32 vCPUs (AMD EPYC).", "HSE06+SOC single point with band energies, 3 runs (18 atoms, 20 k-points): from 7.2 min (bands at 5 k-points) to 9.3 min (bands at 10 k-points) on 32 vCPUs (AMD EPYC), summing to 25 min.", "Together these used 17 vCPU-hours."]}}